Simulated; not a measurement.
{"formula": "Ag3Au2Ga", "space_group": "Pmm2", "property": "Mössbauer parameters", "of": {"nucleus": "197Au"}, "method": {"name": "r²SCAN", "program": "dft", "known_error": "Those of linear gold(I) were 11 to 38% too small, and those of square-planar gold(III) up to 1.9 mm/s off, most of all where the measured one is near zero."}, "notes": ["Spin–orbit coupling is left out, which can move the gradients at and beside Au. In our tests it moved some heavy elements' by next to nothing, and Bi's in Bi₂Se₃ by over half."], "values": {"sites": {"Au1": {"isomer_shift_mm_per_s": null, "quadrupole_splitting_mm_per_s": -1.61, "Vzz_1e21_V_per_m2": -14.9, "asymmetry": 0.38, "Vzz_axis": "along a (towards a neighbouring Au)"}, "Au2": {"isomer_shift_mm_per_s": null, "quadrupole_splitting_mm_per_s": -1.61, "Vzz_1e21_V_per_m2": -14.9, "asymmetry": 0.34, "Vzz_axis": "along a (towards a neighbouring Au)"}}}, "structure": {"cell": {"a": 2.811, "b": 4.612, "c": 7.991}, "sites": [["Ag", "1a", 0, 0, 0], ["Ag", "1a", 0, 0, 0.3382], ["Ag", "1b", 0, 0.5, 0.514], ["Au", "1c", 0.5, 0, 0.6742], ["Au", "1d", 0.5, 0.5, 0.1697], ["Ga", "1b", 0, 0.5, 0.8426]], "relaxed_in": "r²SCAN", "starting_structure": "a calculated one from the Alexandria database"}, "ground_state": {"method": "r²SCAN", "program": "dft", "energy_above_hull_meV_per_atom": 108, "magnetic_order": "none"}, "notes_on_the_results": {"notes": ["The parameters are for atoms at rest. Velocities are for the γ ray of 77.3 keV. The splitting has the sign of eQVzz, for the ground level's tabulated quadrupole moment Q of +547 mb (Stone, IAEA, INDC(NDS)-0833, 2021). A site's number counts its element's sites in the structure's order.", "At Au1 the isomer shift comes out as +0.32 mm/s.", "At Au2 the isomer shift comes out as +0.52 mm/s.", "By Löwdin's projections in the DFT code, Au1's d orbitals hold 9.73 electrons, and dxy + dx²−y² − (dxz + dyz)/2 − dz² is +0.02, with z along the axis of Vzz; Au2's d orbitals hold 9.75 electrons, and dxy + dx²−y² − (dxz + dyz)/2 − dz² is +0.03, with z along the axis of Vzz. These counts move charge from anions to cations, so they compare only between sites with like neighbours, and to about 0.03 electron. A positive imbalance makes Vzz more positive, but uneven p orbitals, which aren't counted, often outweigh it.", "The isomer shift is against a source in Pt, from the density at the nucleus by a straight line that is fitted to the measured shifts of 12 sites. It misses those by nearly a fifth of their range, so the shift isn't given as a value."]}, "run_times": {"this_property": ["r²SCAN single point with electric field gradients (6 atoms, 3,822 k-points): 3.3 min on 4 vCPUs (Intel Xeon).", "r²SCAN single point with electric field gradients on a coarser k-mesh as a check (6 atoms, 1,800 k-points): 88 s on 4 vCPUs (Intel Xeon).", "r²SCAN single point (6 atoms, 840 k-points): 56 s on 4 vCPUs (Intel Xeon).", "Together these used 23 vCPU-minutes."]}}